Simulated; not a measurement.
{"formula": "Ca2Pt3O8", "space_group": "R-3m", "property": "point defect", "of": {"defect": "interstitial H"}, "method": {"name": "r²SCAN supercell at one k-point, searched from several starting structures in PBEsol, corrected for its size, and set against HSE06's band edges", "program": "VASP 6.6.1, with our DFT code for the band edges and the permittivity, and pydefect 0.10.1 for the correction", "known_error": "This sort of defect wasn't checked systematically, but donors' levels deeper than 0.1 eV were 0.4 eV from measured ones on average, and anion vacancies' 0.6 eV; formation energies were 0.5 eV off for Schottky and Frenkel pairs, nearly all in halides, and a like calculation of neutral oxygen vacancies was 0.8 eV off."}, "notes": ["Charges from +1 to −1 were calculated, in a supercell of 78 atoms whose images lie 10.8 Å apart. There, at one mean-value k-point, away from Γ, VASP relaxed 14 defect structures with PBEsol, and then, with r²SCAN, the best at each charge that the defect held. A relaxation stops, often at its first step in the second functional, once it is predicted to gain under 4 meV more in the first or 8 meV in the second, and that gain is counted. One that runs out of steps may have up to 50 meV left. The size correction (after Kumagai and Oba) uses a static permittivity of 7.4 to 9.5 by axis.", "Steam and hydrogen's other gaseous compounds are counted only as solids at 0 K, so in a crystal that hydrogen reduces easily the true formation energy is higher.", "Only its likeliest places were calculated, so a lower one may have been missed. Only the nearest neighbours are listed, so longer bonds may be left out. In such a compound of Pt, HSE06's gap may be too wide as well as too narrow, and the levels' depths err with it. The edges' error also passes into the formation energies of charged states, and of those with a shallow or localised carrier.", "The remaining notes are on the crystal's structure and ground state.", "In our tests on compounds of Rh, Ir, Pd, Pt or Au with oxygen or a halogen, the gap in r²SCAN was typically 30 to 50% narrower than HSE06's, which may itself be too wide."], "caution": "Some of these results are doubtful; see the notes after them.", "values": {"host_band_gap_eV": 2.91, "stable_charges": [1, -1], "further_charges_may_be_stable": true, "transition_levels": [{"charges": "+1/-1", "above_valence_band_eV": 1.55, "below_conduction_band_eV": 1.37}], "formation_energy_with_fermi_level_at_valence_band_top_eV": {"+1": 0.0, "-1": 3.09}, "formation_energy_with_fermi_level_in_mid_gap_eV": 1.46, "growth_for_these_energies": {"chemical_potentials_from_elements_at_0_K_eV": {"H": -1.23}, "in_equilibrium_with": ["solid CaPtO₃ from the Materials Project", "solid CaPt₃O₆ (structure by analogy)", "solid Ca₂Pt(OH)₈ (structure by analogy)"]}}, "structure": {"cell": {"a": 6.223, "c": 15.366}, "sites": [["Ca", "6c", 0, 0, 0.3548], ["Pt", "9d", 0.5, 0, 0.5], ["O", "6c", 0, 0, 0.1045], ["O", "18h", 0.149, 0.851, 0.2377]], "relaxed_in": "r²SCAN", "starting_structure": "a measured one from the Crystallography Open Database"}, "ground_state": {"method": "r²SCAN", "program": "our DFT code", "energy_above_hull_meV_per_atom": 0, "magnetic_order": "none"}, "notes_on_the_results": {"notes": ["Aligned by the mean electrostatic potential, HSE06's valence-band top lies 0.98 eV below r²SCAN's, and its conduction-band bottom 0.56 eV above r²SCAN's, whose gap is 1.37 eV with the supercell's settings. These values leave out spin–orbit coupling, which widens the ground state's gap by 0.06 eV. Unless it is said below, a deep level stays put while those edges move, so its depth changes by that edge's shift.", "The level (+1/−1) takes more than one electron at once, but the energy at a charge of 0 isn't settled, so a negative U isn't shown.", "At a charge of +1, it has 1 O at 1.00 Å. At a charge of −1, it has 1 O at 1.09 Å, and 2 O atoms have moved 0.6 to 0.7 Å away from it.", "By these energies the crystal can't form from O₂ at 1000 K and 1 bar (−1.10 eV for O), so the growth that needs the least of that gas is taken, whether or not it is the best. From H₂ gas at 1000 K and 1 bar, whatever else that would form, H⁺ costs −0.52 eV with the Fermi level at the valence-band top.", "The following capture's numbers are only for information, and aren't settled, since the energy of one of its two charges isn't. At a charge of 0 the defect can capture an electron from the conduction-band bottom, which frees 1.46 eV. The atoms then move, by 0.8 amu^½ Å in mass-weighted distance, and give 0.29 eV to phonons, so the emission peaks at 1.16 eV. Of that relaxation, 0.14 eV is the correction for the cell's size, mostly for the ions' polarisation beyond it. The motion and its forces are only those within the cell. By the forces that set off that motion, the phonons' mean energy is 71 meV. That makes the band 0.34 eV wide at half its height in the cold, and 0.36 eV at 300 K. The classical barrier to capture and the Huang–Rhys factor are too sensitive to the small forces that were left on the initial structure to be given. Any error in HSE06's gap passes into these energies. This capture is at the level (0/−1), 1.46 eV above the valence-band top and 1.46 eV below the conduction-band bottom. That isn't among the levels above, since the state at a charge of 0 seems to miss being stable by 0.09 eV (which isn't settled) where it comes nearest. In that state, with one unpaired electron and 40% of the atoms' spin on one Pt, it has 1 O at 1.05 Å, and 2 O atoms have moved 0.6 to 0.7 Å away from it. Stiff modes rule the phonons' mean energy, so a Huang–Rhys factor made from it would be a lower bound. The electron is taken from its band's edge, though by this method it first traps itself in this crystal, by 0.55 eV, which would lower the zero-phonon line by as much. In our tests in GaN, this method's emission peaks were 0.15 to 0.9 eV too low.", "This method gives each carrier all of its band edge's move from r²SCAN to HSE06, or none of it, though a carrier may really take a part. Carriers that several atoms near the defect share are given none, which may leave the calculated state too low at a charge of 0. So the energy at a charge of 0 turns on that, and isn't settled.", "H is bonded at −1 as it is at +1, so it isn't a hydride there, and the two electrons are on the host.", "These numbers aren't settled, and are only for information. With the Fermi level at the valence-band top, the formation energy came out at 1.64 eV at a charge of 0.", "The remaining notes are on the crystal's structure and ground state.", "Learned potentials relaxed some other structures of this formula and put them higher, and DFT didn't calculate them, so one may still be lower."]}, "run_times": {"this_property": ["Our DFT code, r²SCAN single point (13 atoms, 4×4×4 k-mesh): 6 s on 4 vCPUs (AMD EPYC).", "Our DFT code, HSE06 single point with band energies (13 atoms, 108 k-points, bands at 2 k-points): 61 s on 16 vCPUs (AMD EPYC).", "Our DFT code, r²SCAN single point with band energies (13 atoms, 5×5×5 k-mesh, bands at 4 k-points): 7 s on 4 vCPUs (AMD EPYC).", "Our DFT code, r²SCAN DFPT Γ-point phonons, permittivity and Born charges with their ground state (13 atoms, 108 k-points, further k-points of its own for the field's response): 32 s on 16 vCPUs (AMD EPYC).", "pydefect, finite-size charge corrections, 16 runs: 2 to 3 s each on 4 vCPUs (AMD EPYC), summing to 37 s.", "Its runs, timed or not, include those on the perfect crystal, and any on an element, but not those behind its hull of competing phases."]}}